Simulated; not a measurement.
{"material": "amorphous Al₃₇In₃₅Sn₂₈ oxide", "family": "amorphous oxide semiconductors", "design": {"base": "In", "second": "Al", "second_percent": 37, "third": "Sn", "third_percent": 28, "fourth": null, "fourth_percent": 0}, "nominal_atomic_percent": {"Al": 14.02, "In": 13.26, "O": 62.12, "Sn": 10.61}, "method": "One cell of this glass, which learned potentials quenched from the melt and DFT then relaxed. One cell's values scatter about the glass's. Springs kept the hot anions from pairing. So fast a quench leaves more disorder than a real glass has, and the composition may really crystallise or unmix. VASP then calculated the cells in r²SCAN+rVV10 at one k-point, without spin. A cell counts as relaxed if no force is over 0.15 eV/Å. A learned potential proposes how the ions follow a strain or a field, and directions in which it slides are pinned. That can leave one cell's modulus a fifth too high. The moduli are Voigt's averages, an upper bound. Neighbours are counted within 1.32 times the cation's usual distance to its three nearest anions, and their means are over the cations. The mean bond length averages each kind of bond's median. The formation energy is from the elements' crystals and molecules, whose runs had their own cutoff and k-meshes, with no correction. The electrons' responses are plain r²SCAN's. The spectrum is of independent electrons on a finer mesh, with the empty bands raised by HSE06's shift. Tauc's line is fitted where α is 30,000 to 200,000 per cm, and no gap is given where it ends well below the cells' lowest transitions. The index is at 633 nm, from ε∞ in a finite field, with that spectrum's dispersion.", "check_against_measurements": {"summary": "Against measurements on dense films and bulk glasses of oxides and oxynitrides, this method's mean error, and its root-mean-square error in a change, were: density 1% low and 5% (45 cases); Young's modulus 18% low and 21% (29 cases); index 1% high and 3% (34 cases); dielectric constant κ 3% low and 37% (76 cases); Tauc gap 13% low and 23% (31 cases, and 1 with no value). Over amorphous materials of all sorts, they were 1% high and 2% for 50 bond lengths, and 1% high and 13% for 53 coordination numbers. No formation energy or thermal conductivity was compared.", "properties": {"density": {"bar": "met", "least_change_taken_as_resolved": "12%"}, "Young's modulus": {"bar": "missed, with an error in a change of 21% (23% among films), against a bar of 11% and 64% for predicting no change", "least_change_taken_as_resolved": "26%"}, "refractive index": {"bar": "missed, with an error in a change of 4.1% among films, against a bar of 3.5% and 19% for predicting no change", "least_change_taken_as_resolved": "7%"}, "dielectric constant κ": {"bar": "missed, with an error in a change of 37% (45% among films), against a bar of 15% and 90% for predicting no change", "least_change_taken_as_resolved": "57%"}, "mean bond length": {"bar": "missed, with an error in a change of 2.7% among films, against a bar of 2% and 22% for predicting no change", "least_change_taken_as_resolved": "4%"}, "mean coordination number": {"bar": "missed, with an error in a change of 13% (15% among films), against a bar of 10% and 69% for predicting no change", "least_change_taken_as_resolved": "17%"}}}, "atoms_in_the_cell": {"Al": 15, "In": 13, "O": 64, "Sn": 11}, "density_g_per_cm3": 5.589, "youngs_modulus_gpa": 115.946, "mean_coordination": 5.205, "mean_bond_length_angstrom": 2.009, "formation_energy_ev_per_atom": -2.276, "bulk_modulus_gpa": 126.493, "shear_modulus_gpa": 43.031, "failures": [], "structure_from_the_learned_potential": {"cubic_cell_side_angstrom": 10.783, "positions_angstrom": {"Al": [[8.403, 2.227, 9.14], [9.906, 0.806, 6.599], [9.637, 3.763, 6.685], [1.935, 1.693, 0.827], [3.768, 3.843, 5.628], [10.736, 3.578, 9.717], [5.665, 6.176, 2.504], [1.584, 5.096, 6.847], [7.356, 7.524, 0.427], [3.531, 10.723, 9.408], [6.938, 3.233, 2.551], [9.805, 1.861, 1.426], [8.728, 9.799, 1.38], [5.918, 10.365, 6.036], [9.248, 7.639, 3.106]], "In": [[7.504, 5.421, 8.46], [4.268, 1.728, 3.611], [8.705, 4.967, 1.162], [0.834, 2.939, 4.065], [1.419, 6.696, 4.36], [1.921, 8.41, 7.446], [4.685, 7.006, 5.672], [1.426, 9.264, 1.477], [6.448, 9.482, 3.19], [10.506, 10.232, 4.041], [2.3, 0.995, 6.562], [9.095, 8.169, 6.885], [5.376, 0.546, 0.818]], "O": [[5.306, 3.235, 6.377], [3.198, 7.738, 4.214], [6.334, 0.981, 7.2], [0.578, 2.406, 2.012], [4.638, 3.564, 9.698], [7.282, 3.589, 4.252], [8.93, 7.961, 1.222], [9.63, 3.375, 8.364], [6.577, 4.807, 1.944], [2.085, 9.907, 8.946], [1.443, 4.88, 3.296], [4.536, 10.504, 2.84], [0.894, 0.239, 0.353], [6.137, 6.544, 7.347], [10.314, 5.04, 10.663], [3.984, 6.203, 2.036], [2.138, 6.94, 8.999], [6.793, 1.297, 9.866], [9.696, 0.282, 2.149], [3.317, 8.856, 0.828], [1.913, 9.791, 5.849], [0.515, 0.982, 7.745], [5.475, 8.951, 4.967], [7.186, 8.369, 9.677], [2.827, 3.785, 7.342], [0.195, 8.113, 3.321], [6.993, 10.152, 1.235], [3.669, 1.236, 8.186], [8.571, 3.01, 1.949], [5.142, 9.956, 9.387], [1.755, 10.41, 3.178], [8.78, 7.284, 5.017], [5.859, 1.966, 2.246], [9.31, 6.546, 8.269], [8.269, 4.814, 6.43], [4.215, 0.377, 5.476], [6.793, 0.521, 4.729], [0.954, 7.485, 0.464], [8.867, 0.69, 8.221], [6.369, 7.634, 1.901], [0.942, 4.806, 8.594], [10.638, 8.697, 8.444], [4.845, 6.818, 9.986], [4.034, 8.332, 7.185], [6.939, 9.3, 7.306], [4.367, 3.906, 3.852], [8.998, 5.844, 3.024], [2.682, 2.469, 5.058], [0.232, 1.221, 5.104], [3.089, 5.505, 5.692], [9.123, 10.178, 10.386], [1.485, 2.714, 10.158], [3.067, 2.509, 1.981], [6.008, 6.213, 4.262], [9.618, 2.276, 10.485], [3.475, 0.859, 0.116], [8.933, 2.243, 6.08], [2.583, 5.051, 0.298], [8.529, 9.257, 3.277], [7.588, 5.92, 10.501], [9.635, 9.96, 5.975], [7.149, 3.359, 8.495], [0.945, 6.775, 6.412], [0.346, 4.149, 5.865]], "Sn": [[0.105, 10.539, 9.33], [7.401, 10.293, 9.106], [7.831, 5.554, 4.677], [5.456, 8.035, 8.568], [2.783, 4.021, 9.349], [3.111, 4.457, 2.265], [3.102, 7.05, 0.108], [3.317, 9.688, 4.322], [0.134, 6.703, 9.537], [6.992, 2.251, 5.698], [5.371, 2.354, 8.346]]}}, "structure_relaxed_by_dft": {"cubic_cell_side_angstrom": 10.789, "positions_angstrom": {"Al": [[8.413, 2.225, 9.118], [9.894, 0.767, 6.594], [9.62, 3.74, 6.658], [1.894, 1.711, 0.84], [3.74, 3.866, 5.64], [10.744, 3.565, 9.705], [5.663, 6.192, 2.504], [1.542, 5.101, 6.85], [7.362, 7.539, 0.421], [3.523, 0.029, 9.435], [6.873, 3.208, 2.492], [9.767, 1.843, 1.405], [8.743, 9.797, 1.376], [5.855, 10.425, 6.065], [9.297, 7.609, 3.06]], "In": [[7.525, 5.479, 8.431], [4.241, 1.727, 3.61], [8.664, 4.921, 1.107], [0.833, 2.915, 4.044], [1.458, 6.688, 4.337], [1.982, 8.44, 7.528], [4.717, 7.019, 5.692], [1.446, 9.281, 1.499], [6.49, 9.505, 3.251], [10.514, 10.224, 4.044], [2.294, 1.006, 6.584], [9.649, 7.919, 6.746], [5.301, 0.393, 0.849]], "O": [[5.303, 3.314, 6.376], [3.221, 7.733, 4.234], [6.344, 1.08, 7.161], [0.516, 2.423, 1.994], [4.649, 3.625, 9.686], [7.287, 3.584, 4.185], [8.957, 7.968, 1.194], [9.669, 3.341, 8.331], [6.524, 4.799, 1.915], [2.1, 9.971, 8.976], [1.44, 4.877, 3.292], [4.531, 10.49, 2.867], [0.874, 0.238, 0.377], [6.105, 6.564, 7.369], [10.333, 5.006, 10.688], [3.972, 6.231, 2.066], [2.183, 6.928, 9.034], [6.827, 1.315, 9.828], [9.694, 0.275, 2.161], [3.344, 8.86, 0.892], [1.916, 9.779, 5.889], [0.501, 0.963, 7.746], [5.463, 8.976, 4.994], [7.205, 8.396, 9.681], [2.794, 3.784, 7.33], [0.234, 8.101, 3.299], [7.012, 10.155, 1.273], [3.703, 1.286, 8.197], [8.494, 2.965, 1.874], [5.091, 9.992, 9.558], [1.758, 10.426, 3.216], [8.895, 7.212, 4.952], [5.775, 1.951, 2.187], [9.408, 6.469, 8.271], [8.256, 4.803, 6.394], [4.187, 0.395, 5.504], [6.75, 0.536, 4.713], [0.989, 7.478, 0.5], [8.872, 0.668, 8.196], [6.4, 7.637, 1.912], [0.945, 4.824, 8.604], [10.723, 8.659, 8.525], [4.893, 6.884, 10.036], [4.023, 8.324, 7.206], [6.657, 9.424, 7.396], [4.345, 3.926, 3.866], [8.982, 5.823, 2.949], [2.663, 2.478, 5.067], [0.208, 1.213, 5.109], [3.024, 5.536, 5.715], [9.131, 10.193, 10.39], [1.492, 2.724, 10.153], [2.979, 2.513, 2.05], [6.029, 6.227, 4.262], [9.636, 2.256, 10.461], [3.428, 0.906, 0.155], [8.916, 2.219, 6.06], [2.617, 5.051, 0.3], [8.567, 9.223, 3.284], [7.609, 5.947, 10.478], [9.693, 9.883, 6.0], [7.188, 3.418, 8.529], [0.871, 6.842, 6.408], [0.318, 4.175, 5.85]], "Sn": [[0.101, 10.551, 9.351], [7.412, 10.309, 9.1], [7.849, 5.537, 4.624], [5.457, 8.096, 8.585], [2.787, 4.036, 9.337], [3.111, 4.466, 2.264], [3.144, 7.061, 0.145], [3.318, 9.684, 4.357], [0.171, 6.673, 9.608], [6.973, 2.29, 5.656], [5.417, 2.415, 8.354]]}}, "run_times": ["melt and quench on the learned potential PET-MAD-S 1.6 (with VASP's single points, to correct its pressure), 6 runs (100 to 103 atoms): 2,999 to 4,299 s each on 16 vCPUs (AMD EPYC).", "r²SCAN+rVV10 relaxation in VASP, 6 runs (100 to 103 atoms): 355 to 1,814 s each on 16 vCPUs (AMD EPYC, Intel Xeon).", "r²SCAN response to a field in VASP, 4 runs (100 to 103 atoms): 1,667 to 3,076 s each on 16 vCPUs (AMD EPYC, Intel Xeon).", "r²SCAN+rVV10 force constants in VASP, 4 runs (100 to 103 atoms): 747 to 1,162 s each on 16 vCPUs (AMD EPYC, Intel Xeon).", "r²SCAN+rVV10 elastic constants in VASP, 6 runs (100 to 103 atoms): 1,037 to 1,899 s each on 16 vCPUs (AMD EPYC, Intel Xeon).", "HSE06 levels in VASP, 4 runs (100 to 103 atoms): 103 to 267 s each on 16 vCPUs (AMD EPYC, Intel Xeon).", "r²SCAN optical spectrum in VASP, 4 runs (100 to 103 atoms): 827 to 1,879 s each on 16 vCPUs (AMD EPYC, Intel Xeon)."]}